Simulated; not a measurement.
{"formula": "Tl3Ge2Cl7", "space_group": "I4/mmm", "property": "effective masses", "method": {"name": "r²SCAN+rVV10 without spin–orbit coupling or phonons, as the bare bands' conductivity masses, averaged over each edge's carriers at 300 K", "program": "The DFT code and BoltzTraP2 26.3.1", "known_error": "In our tests against HSE06 with spin–orbit coupling, r²SCAN's mean masses were 8% off for the electrons of 12 semiconductors and 13% off for the holes of nine, which were mostly too light."}, "notes": ["A carrier's mass is the harmonic mean over directions.", "The distance to the next band is the least at one k-point, among the states within 0.1 eV of the edge.", "Spin–orbit coupling on its heavy atoms can change the masses markedly.", "Values are capped at 50 mₑ. A heavier mass is only rough, and the interpolation's noise can make it far too light.", "Coordinates of k are in the reciprocal axes of the conventional cell.", "The remaining notes are on the crystal's structure and ground state.", "Without spin–orbit coupling, the gap in r²SCAN+rVV10 of a halide of Tl or Pb is typically about 10% too narrow."], "structure": {"cell": {"a": 5.144, "c": 25.9}, "sites": [["Tl", "2a", 0, 0, 0], ["Tl", "4e", 0, 0, 0.1814], ["Ge", "4e", 0, 0, 0.3984], ["Cl", "2b", 0, 0, 0.5], ["Cl", "4e", 0, 0, 0.2989], ["Cl", "8g", 0, 0.5, 0.0974]], "relaxed_in": "r²SCAN+rVV10", "starting_structure": "a calculated one from the Alexandria database"}, "values": {"electron_mass_mₑ": 0.29, "electron_masses_by_direction_mₑ": {"in the ab plane": 0.2, "along c": "over 50"}, "electron_density_of_states_mass_mₑ": 1.3, "effective_density_of_conduction_states_at_300_K_per_cm3": 3.5e+19, "conduction_bottom_at": "zone-boundary point k = (0.5, 0.5, 0)", "distance_to_the_next_conduction_band_eV": 0.0, "hole_mass_mₑ": 0.18, "hole_masses_by_direction_mₑ": {"in the ab plane": 0.12, "along c": "over 50"}, "hole_density_of_states_mass_mₑ": 0.48, "effective_density_of_valence_states_at_300_K_per_cm3": 8.4e+18, "valence_top_at": "zone-boundary point k = (0.5, 0.5, 0)", "distance_to_the_next_valence_band_eV": 0.46}, "ground_state": {"method": "r²SCAN+rVV10", "program": "dft", "energy_above_hull_meV_per_atom": 61, "magnetic_order": "none"}, "notes_on_the_results": {"notes": ["Electrons, whose edge lies at the zone-boundary point k = (0.5, 0.5, 0): 0.20 mₑ in the ab plane and 62 along c, with a harmonic mean of 0.29. Their density-of-states mass, with all bands and valleys, is 1.26 mₑ. At the edge's own wavevector, the next band lies 0.02 eV higher. Among the states within 0.1 eV of the edge, that vertical distance falls to zero.", "Holes, whose edge lies at the zone-boundary point k = (0.5, 0.5, 0): 0.12 mₑ in the ab plane and 93 along c, with a harmonic mean of 0.18. Their density-of-states mass, with all bands and valleys, is 0.48 mₑ. At the edge's own wavevector, the next band lies 0.48 eV lower. Among the states within 0.1 eV of the edge, that vertical distance falls to about 0.46 eV."]}, "run_times": {"this_property": ["r²SCAN+rVV10 single point with band energies (12 atoms, 25 k-points, bands at 22 k-points): 7 s on 4 vCPUs (AMD EPYC).", "r²SCAN+rVV10 single point with band energies, 5 runs (12 atoms, 25 k-points): from 8 s (bands at 110 k-points) to 22 s (bands at 257 k-points) on 16 vCPUs (Intel Xeon), summing to 77 s.", "BoltzTraP2, band interpolation and Boltzmann transport (12 atoms, 6 bands, 420 irreducible k-points): 8 s on 4 vCPUs (AMD EPYC).", "Together these used 22 vCPU-minutes."]}}